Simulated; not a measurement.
{"material": "amorphous Ta₆₀Ba₂₀La₁₀Si₁₀ oxide", "nominal_atomic_percent": {"Ba": 6.56, "La": 3.28, "O": 67.21, "Si": 3.28, "Ta": 19.67}, "how_its_cells_were_made": "The learned potential PET-MAD-S 1.6 cooled 6 melts of about 98 atoms (starting temperature 3900 to 4500 K) at 86 to 99 K/ps, with its pressure corrected to DFT's, to 45% of their starting temperature, and then to 300 K in a few ps. VASP, in r²SCAN+rVV10 without spin, then relaxed each glass's atoms and volume at 0 K. Springs kept the hot anions from pairing. So fast a quench leaves more disorder than a real glass has, and the composition may really crystallise or unmix.", "cell": "Number 4 of 6. One cell's values scatter about the glass's.", "atoms_in_the_cell": {"Ba": 7, "La": 3, "O": 65, "Si": 3, "Ta": 19}, "structure": {"method": "A learned potential's quench, last relaxed in r²SCAN+rVV10 by our DFT code.", "cubic_cell_side_angstrom": 11.523, "positions_angstrom": {"Ba": [[8.61, 1.22, 6.42], [5.6, 7.92, 4.01], [5.51, 5.0, 9.33], [1.7, 1.45, 5.03], [0.7, 7.97, 9.71], [2.03, 5.72, 3.35], [10.82, 9.36, 2.57]], "La": [[6.91, 1.33, 10.21], [1.34, 1.32, 1.31], [7.8, 8.18, 11.18]], "O": [[1.2, 1.23, 9.35], [0.89, 7.97, 4.66], [1.01, 3.93, 4.84], [8.47, 4.65, 1.32], [8.62, 10.84, 11.14], [5.29, 9.69, 6.12], [2.97, 10.04, 5.06], [3.43, 1.46, 2.82], [10.91, 4.93, 2.58], [3.38, 5.6, 1.19], [9.79, 8.09, 4.64], [3.64, 8.14, 2.09], [9.66, 7.46, 7.06], [9.71, 8.74, 10.04], [11.46, 2.11, 3.12], [6.37, 1.57, 5.11], [5.61, 11.11, 11.01], [9.14, 10.2, 7.14], [9.58, 7.22, 1.01], [7.04, 5.83, 4.23], [4.35, 5.78, 4.54], [2.99, 6.44, 10.39], [6.12, 4.01, 6.43], [2.87, 11.27, 0.39], [5.18, 11.08, 3.91], [5.99, 3.47, 2.96], [3.52, 3.6, 10.49], [7.05, 8.02, 6.43], [7.85, 10.09, 4.61], [8.12, 6.24, 9.62], [10.48, 2.79, 5.73], [6.28, 1.43, 7.86], [3.74, 1.14, 9.6], [10.22, 4.46, 7.83], [0.84, 5.94, 6.9], [0.51, 5.9, 0.2], [1.65, 10.64, 2.65], [7.72, 3.47, 9.17], [3.91, 3.11, 7.8], [8.67, 1.76, 0.67], [11.13, 10.71, 8.98], [6.42, 3.13, 0.23], [8.76, 0.66, 8.96], [4.3, 2.99, 4.81], [8.79, 2.98, 3.4], [10.06, 4.41, 10.84], [11.4, 10.64, 4.91], [5.78, 6.84, 11.51], [3.76, 9.01, 11.21], [6.75, 9.39, 2.01], [1.41, 2.93, 7.35], [5.21, 7.4, 8.47], [4.08, 0.66, 6.07], [6.58, 1.1, 2.34], [1.62, 3.59, 1.15], [0.44, 8.59, 7.06], [10.53, 5.39, 5.16], [4.65, 10.14, 8.61], [8.85, 11.19, 2.22], [1.41, 11.18, 7.1], [2.09, 10.25, 9.48], [1.14, 8.73, 0.75], [7.36, 9.44, 9.0], [10.92, 0.17, 0.74], [1.24, 4.01, 9.74]], "Si": [[4.39, 10.76, 5.37], [9.34, 0.26, 0.75], [1.11, 11.26, 8.71]], "Ta": [[9.06, 4.69, 9.3], [8.68, 8.76, 6.01], [10.52, 3.49, 3.89], [10.25, 5.51, 0.92], [9.27, 10.37, 9.14], [1.16, 9.7, 5.75], [5.09, 1.72, 3.54], [2.56, 9.64, 1.39], [11.11, 7.05, 5.87], [2.12, 4.75, 11.32], [5.89, 8.93, 7.89], [4.02, 7.19, 0.29], [7.15, 10.82, 3.01], [7.55, 3.07, 1.66], [5.22, 2.25, 6.64], [3.95, 10.89, 10.24], [2.51, 2.66, 9.06], [0.21, 4.15, 6.6], [5.76, 4.63, 4.62]]}}, "density": {"method": "The volume that VASP's r²SCAN+rVV10 gave after the learned potential's quench.", "known_error": "It was 4% from the measured density (root mean square) in 45 oxide glasses and dense films.", "g_per_cm3": 6.45}, "thermal_conductivity": {"method": "Calculated by the harmonic theory of Allen and Feldman, in r²SCAN+rVV10 without spin, by our plane-wave PAW DFT code. That relaxed the cell's atoms again at its volume, to 0.003 eV/Å, and found its force constants by perturbation theory, at 500 eV and Γ. They were interpolated to 4×4×4 wavevectors, with the long-ranged forces of the Born charges. A mode's diffusivity sums its couplings to the others by the heat flux, and we gave that sum's delta function a Gaussian's standard deviation of 1 meV, which is four spacings of the lower half of the modes. The modes have Bose–Einstein statistics, and the structure is frozen at every temperature. Anharmonicity, the long free paths of sound waves, any electrons' heat and a film's interfaces are left out.", "known_error": "It usually reads low, and it failed its check on films. For about 55 bulk oxide glasses at room temperature, it gave a median 0.8 of the measured value, and 0.65 to 1.1 for eight in ten. About a quarter of those were measured as diffusivities, which we multiplied by our own heat capacities. For 19 oxide and nitride films the median was 0.8 too, but that range was 0.5 to 1.6, and it predicted the changes between one laboratory's films no better than assuming none. In–Zn and In–Ga–Zn oxides read 0.45 to 0.75, and no oxide of Hf or Zr could be checked. Other temperatures are nearly unchecked, and the cold values can be much lower still, as Si₃N₄'s was at 100 K.", "at_300_k_w_per_m_k": 0.498, "along_x_y_and_z_at_300_k_w_per_m_k": [0.489, 0.52, 0.485], "by_temperature_w_per_m_k": {"100 K": 0.29, "150 K": 0.369, "200 K": 0.425, "250 K": 0.467, "300 K": 0.498, "400 K": 0.539, "500 K": 0.564, "600 K": 0.579}}, "dielectric_response": {"method": "Perturbation theory in r²SCAN+rVV10 by our DFT code, on a shifted 2×2×2 mesh, with the ions' part from the harmonic modes at Γ. One soft mode can dominate that part in a cell.", "known_error": "These weren't themselves checked against measurements. In 356 oxide cells both constants were a median 2% above those of a method in VASP, whose static constant erred by about 25% against measured oxides. That one was 1.6 to 1.8 times too high for five of nine films with much La or Zr, and only 0.4 to 0.6 of the four highest measured constants, those of Nb₂O₅, SrTa₂O₆, LaLuO₃ and a bismuth borate.", "electronic_dielectric_constant": 3.57, "static_dielectric_constant": 12.7, "mean_born_charges_e": {"Ba": 2.8, "La": 4.47, "O": -2.21, "Si": 3.72, "Ta": 5.25}}, "run_times": ["r²SCAN+rVV10 relaxation, perturbation theory with a field and Allen–Feldman sums in our DFT code (97 atoms): 596 s on 16 vCPUs (AMD EPYC)."]}